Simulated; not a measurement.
{"formula": "C4H14Br4N2Pd", "space_group": "P2_1/c", "property": "spin–orbit splittings at the band edges", "method": {"name": "r²SCAN with spin–orbit coupling", "program": "dft", "known_error": "In our tests on 11 semiconductors with no atom heavier than tellurium, r²SCAN's split-off energies were typically 5% under the measured ones (in Carrier and Wei, arXiv:cond-mat/0403409), while its gaps are usually too narrow, and its spin splittings have had only one test against measurement (Sakano et al., arXiv:1205.3005)."}, "notes": ["The bands, and so the gap, were made self-consistent with spin–orbit coupling, with no atom moved.", "The crystal has an inversion, which with time reversal keeps every level twofold, so no band's spins are split.", "Coordinates of k are in the reciprocal axes of the conventional cell.", "The remaining notes are on the crystal's structure and ground state.", "In our tests on compounds of Rh, Ir, Pd, Pt or Au with oxygen or a halogen, the gap in r²SCAN+rVV10 was typically 30 to 50% narrower than HSE06's, which may itself be too wide."], "structure": {"cell": {"a": 9.259, "b": 7.794, "c": 7.978, "beta": 103.17}, "sites": [["N", "4e", 0.2256, 0.0376, 0.5608], ["H", "4e", 0.1557, 0.0473, 0.6439], ["H", "4e", 0.1685, 0.5236, 0.9507], ["H", "4e", 0.2474, 0.1626, 0.5305], ["H", "4e", 0.3243, 0.6832, 0.1799], ["H", "4e", 0.4038, 0.6442, 0.9018], ["H", "4e", 0.4162, 0.4902, 0.2583], ["H", "4e", 0.4499, 0.1745, 0.417], ["Pd", "2a", 0, 0, 0], ["C", "4e", 0.3625, 0.56, 0.1424], ["C", "4e", 0.4647, 0.5833, 0.0208], ["Br", "4e", 0.0311, 0.7155, 0.7338], ["Br", "4e", 0.2728, 0.0373, 0.0553]], "relaxed_in": "r²SCAN+rVV10", "starting_structure": "a measured one from the Crystallography Open Database"}, "values": {"r²SCAN_gap_without_the_coupling_eV": 1.29, "r²SCAN_gap_with_the_coupling_eV": 1.27, "valence_top_at": "near k = (0.54, 0.02, −0.35)", "conduction_bottom_at": "zone-boundary point k = (0, 0, 0.5)", "valence_spin_splitting_meV": 0, "valence_spin_splitting_coefficient_α_eV_Å": 0, "conduction_spin_splitting_meV": 0, "conduction_spin_splitting_coefficient_α_eV_Å": 0}, "ground_state": {"method": "r²SCAN+rVV10", "program": "dft", "energy_above_hull_meV_per_atom": 40, "magnetic_order": "none"}, "notes_on_the_results": {"notes": ["Without the coupling, neither edge is a threefold level that lies clear of the other bands, so no split-off energy is given."]}, "run_times": {"this_property": ["r²SCAN single point, 2 runs (50 atoms): 6 s (3×3×3 k-mesh) and 30 s (72 k-points) on 16 vCPUs (Intel Xeon).", "r²SCAN single point with band energies, 5 runs (50 atoms, 3×3×3 k-mesh): from 8 s (bands at 15 k-points) to 18 s (bands at 55 k-points) on 16 vCPUs (AMD EPYC), summing to 73 s.", "r²SCAN+SOC single point with band energies (50 atoms, 3×3×3 k-mesh, with a search for the band edges over many further k-points): 26 s on 16 vCPUs (AMD EPYC).", "Together these used 36 vCPU-minutes."]}}